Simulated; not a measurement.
{"kind": "the pinning of a ferroelectric domain wall by a point defect", "material": "HfO₂", "phase": "the polar orthorhombic phase (Pca2₁), with its long axis a, its polar and spacer layers of oxygen stacked along b, and its polar axis c. Its non-polar parent is taken as the cubic fluorite", "condition": "on its own relaxed lattice", "wall": "180° wall on (100), with the tetragonal pattern kept and the polar layers in register", "domains": "B is A under the operation (−a,b,−c) about a cation's site of the cubic fluorite. The tetragonal pattern is the oxygen columns' alternating shift along a.", "route": "As the wall moves, each oxygen stays within its own tetrahedron of cations.", "defect": "a vacancy of O, neutral", "site": "at (0.25, 0.75, 0.25) of the non-polar parent's cell. The oxygen's site has 3 cation neighbours in A and 3 in B", "method": "Plane-wave PAW DFT at 0 K, with no applied field and no zero-point energy, in our DFT code, whose builds are named with the runs below. The main method is r²SCAN+rVV10, on whose forces the structures were relaxed. The periodic cell has 192 sites and two walls, and is 42 Å long. Its vectors are held at the clean cell's, midway through a step. The defect repeats every 7.1 Å along the wall, one to 51 Å², and every energy is for that area. One wall was put at 6 places, 2.6 Å apart. At each, the defect began on its own site, wherever the switching had carried that, and its diffusion wasn't searched. Deep in a domain the defect lies 10.5 Å or more from either wall. Each time DFT relaxed it, the learned potential PET-MAD then relaxed 11 shaken copies, and DFT tried the lowest other forms that it found, and those from the wall's other places, if any. PET-MAD also relaxed up to 22 starts each time with one nearby oxygen moved by about 1 Å. DFT tried up to three low forms from those, and any like forms from the other places, short of a hop, which lowered none of the structures. Switching carries the defect along, and a wall that leaves it behind wasn't calculated. A wall's stated distance leaves out any slide or lean of under a fifth of a step. At its lowest place, the host's moves and any empty site count from a clean cell whose wall lies only about there, which can shift them by 0.1 Å or more. A climbing elastic band joins each place to the next. It began on the clean wall's path, and on another too where PET-MAD found a lower one from other orders of the moving rows. The values in r²SCAN, PBEsol, LDA and HSE06 are single points on the main method's structures, stretched to each one's own lattice, which tend to agree better than separate relaxations would. Our DFT code's energies are on a shifted 2×2×1 k-mesh, at a cutoff of 540 eV (510 in HSE06). Its search for lower electronic states was on for each of those points. They began as closed shells, and all of the main method's were also tested with spin.", "numerical_checks": "For 55 cases in AlN, GaN and ZnO, a cell of 1.5 or 2 times the area, with longer columns, changed 54 bindings by 0.012 eV on average (7% of their mean size, and 0.15 eV at most, though some under 0.04 eV rose by half or more), and one by 0.22 eV, or 46% (GaN's N vacancy with a charge of +3, which took another form in the wider cell). But the barrier through the defect, less the clean wall's, fell in 46 of the 47 that have one, on average by about 100% of its mean size, and in nine enough to change its sign. For three defects in PbTiO₃, at 2.25 times the area, those two changes were 27% and 87%. For six at HfO₂'s Pbca wall, at twice the area, they were 7% and 104%, and for a charged vacancy the second changed sign. At another of HfO₂'s (010) walls three bindings fell by 8 to 38%, most for a charged vacancy that had held the wall partway through a step. So barriers, and such bindings, hold only for the cell that is named. Other walls of fluorites, and the niobates, hadn't been compared so. In 16 cases VASP's bindings on the same structures differed by 4% on average. Three times as many shaken copies changed none of 15 defects in AlN, HfO₂ and PbTiO₃ by over 1 meV, but shakes can miss a lower form altogether. Only fluorites can have had such starts, and the method says if they did. ", "series": ["The 180° wall on (100), with the tetragonal pattern kept and the polar layers in register, moving so that each oxygen stays within its own tetrahedron of cations, in HfO₂, on its own relaxed lattice, with a defect at (0.25, 0.75, 0.25) of the non-polar parent's cell, in a supercell of 192 sites, changing the defect", "The 180° wall on (100), with the tetragonal pattern kept and the polar layers in register, moving so that each oxygen stays within its own tetrahedron of cations, with a vacancy of O, neutral, at (0.25, 0.75, 0.25) of the non-polar parent's cell, in a supercell of 192 sites, changing the crystal"], "lab_check": "No measured wall energy, barrier or binding energy was found for HfO₂ or ZrO₂, so these values are unchecked. Of the first twelve 180° walls calculated in Hf₀.₅Zr₀.₅O₂, the main method's lowest is the one that is locally Pbca, which is the one that has been imaged (PMC8814215). That is a weak test, since earlier calculations agree. A preprint's line scans find more La at two of HfO₂'s walls than in the domains (arXiv:2603.15041), and our mark, set beforehand, was that La paired with a vacancy binds by over 0.05 eV at more than half of the walls. It does so at four of the six that were calculated, one of them by only 0.07 eV, and the other two give no binding, since the vacancy hops. That too is weak, as it tests only a sign, and our rule for telling a hop was settled after those runs.", "doubts": ["A free wall's step shifts one domain by 0.7 Å against the other. The fixed cell hinders that, which favours places midway through a step.", "Some of these results are doubtful; see the notes after them."], "frame": "The wall lies in the xy plane, with the domain A above it and B below, and a step moves it upwards, so that B grows. From the non-polar parent, A's cations are shifted against its anions towards +x, and B's towards −x, and at a 90° wall both towards +z as well. A row is a line of atoms along x.", "meanings": "The binding energy is how far the lowest of the wall's places lies below the defect deep in the domain that it prefers. It's about zero or negative for a defect that repels the wall. It's counted from the named site, and another may be far lower even in a domain. The highest climb is the largest rise from any place to a later one as the wall passes, where steps beyond those calculated are taken to have the clean barrier.", "binding_energy_eV": {"r²SCAN+rVV10": 0.116, "r²SCAN": 0.109, "PBEsol": 0.084, "LDA": 0.081, "HSE06": 0.098}, "energy_deep_in_B_less_that_deep_in_A_eV": {"r²SCAN+rVV10": -0.001, "r²SCAN": -0.001, "PBEsol": -0.001, "LDA": -0.002, "HSE06": -0.001}, "clean_wall's_barrier_eV": {"r²SCAN+rVV10": 0.308, "r²SCAN": 0.321, "PBEsol": 0.321, "LDA": 0.316, "HSE06": 0.337}, "barrier_of_the_step_through_the_defect_upwards_and_downwards_eV": {"r²SCAN+rVV10": [0.078, 0.08], "r²SCAN": [0.104, 0.106], "PBEsol": [0.089, 0.105], "LDA": [0.069, 0.084], "HSE06": [0.13, 0.135]}, "highest_climb_to_pass_the_defect_upwards_and_downwards_eV": {"r²SCAN+rVV10": [0.424, 0.446], "r²SCAN": [0.43, 0.448], "PBEsol": [0.404, 0.426], "LDA": [0.397, 0.423], "HSE06": [0.435, 0.451]}, "agreement": "The methods agree on the sign of the defect's binding energy to the wall, and span 30% of the largest value. The methods agree on the sign of the barrier of the step through the defect, as the mean of its two directions, less the clean wall's, and span 14% of the largest value. The methods agree on the sign of the highest climb to pass the defect, in the harder direction, less the clean wall's barrier, and span 24% of the largest value.", "as_the_wall_passes": {"states": ["defect deep in A", "wall 5.3 Å below the defect", "top of band 1", "wall 2.6 Å below the defect", "top of band 2", "wall 0.0 Å below the defect", "top of band 3", "wall 2.6 Å above the defect", "top of band 4", "wall 5.2 Å above the defect", "top of band 5", "wall 7.8 Å above the defect", "defect deep in B"], "energies_eV": {"r²SCAN+rVV10": [0.0, 0.008, 0.328, 0.019, 0.187, -0.115, -0.037, -0.118, 0.206, -0.06, 0.285, -0.019, -0.001], "r²SCAN": [0.0, 0.008, 0.338, 0.015, 0.192, -0.108, -0.004, -0.11, 0.227, -0.058, 0.298, -0.018, -0.001], "PBEsol": [0.0, 0.009, 0.341, 0.025, 0.207, -0.069, 0.02, -0.085, 0.238, -0.053, 0.303, -0.017, -0.001], "LDA": [0.0, 0.01, 0.341, 0.03, 0.206, -0.067, 0.002, -0.082, 0.23, -0.054, 0.3, -0.018, -0.002], "HSE06": [0.0, 0.008, 0.352, 0.015, 0.207, -0.094, 0.036, -0.099, 0.247, -0.053, 0.314, -0.017, -0.001]}}, "in_r²SCAN+rVV10": {"clean_wall_energy_mJ_per_m2": 276, "single_domain": {"lattice_Å": {"a": 5.231, "b": 5.018, "c": 5.043}, "change_of_polarisation_as_the_wall_passes_by_Berry_phases_µC_per_cm2": 108.0}, "deep_in_A": {"a vacancy of O": {"distances_of_the_nearest_counter_ions_from_the_empty_site_Å": [1.99, 2.12, 2.14, 3.23]}, "furthest_move_of_a_host_atom": "O, by 0.08 Å"}, "deep_in_B": {"a vacancy of O": {"distances_of_the_nearest_counter_ions_from_the_empty_site_Å": [1.99, 2.12, 2.14, 3.23]}, "furthest_move_of_a_host_atom": "O, by 0.08 Å"}, "at_the_lowest_of_the_wall's_places": {"a vacancy of O": {"distances_of_the_nearest_counter_ions_from_the_empty_site_Å": [1.93, 2.05, 2.15, 3.01]}, "furthest_move_of_a_host_atom": "O, by 0.14 Å"}}, "from_the_last_filled_level_to_the_first_empty_one_on_the_k-mesh_deep_in_A_deep_in_B_and_at_the_lowest_place_eV": {"r²SCAN+rVV10": [1.83, 1.83, 1.78], "HSE06": [2.44, 2.44, 2.44], "with_the_walls_and_no_defect": {"r²SCAN+rVV10": 4.85, "HSE06": 6.02}}, "structure_in_r²SCAN+rVV10": {"about": "The atoms within 3.9 Å of the defect at the lowest of the wall's places, in Å from it.", "atoms": ["Hf 0.767 -1.544 0.869", "Hf -1.643 1.040 0.654", "Hf 0.860 1.030 -1.675", "O -0.409 2.309 -0.630", "O -0.279 -0.535 2.493", "O 0.147 -0.646 -2.513", "O 2.140 -0.222 1.563", "O -2.431 0.059 -1.079", "O -0.405 -2.636 -0.639", "O 2.580 0.019 -1.078", "O -0.243 1.980 1.972", "Hf -1.653 -1.589 -1.956", "O 2.127 2.436 -0.388", "O -2.873 -0.249 1.597", "O 2.114 -2.583 -0.386", "Hf 1.170 0.775 3.227", "O -0.249 -3.012 1.947", "Hf 3.392 1.067 0.640", "Hf 0.823 3.400 0.938", "O -2.930 2.434 -0.386", "O -0.402 2.012 -3.239", "O 2.292 2.206 2.220"]}, "notes_on_the_results": {"doubts": ["The clean barrier in this cell is 12% below that of the same wall in its narrowest cell, for equal areas."]}, "run_times": ["r²SCAN+rVV10 relaxation of the unit cell in our DFT code, with starts or steps proposed by the learned potential PET-MAD, and its Berry phases (12 atoms): 73 s on 8 vCPUs (AMD EPYC).", "r²SCAN+rVV10 relaxations and elastic bands of a clean wall in our DFT code, with starts or steps proposed by the learned potential PET-MAD (96 atoms): 3,454 s on 8 vCPUs (AMD EPYC).", "r²SCAN+rVV10 single points in our DFT code, with a search for lower electronic states (96 atoms): 697 s on 8 vCPUs (AMD EPYC).", "r²SCAN+rVV10 relaxations and elastic bands of the clean wall in the defect's cell, in our DFT code, with starts or steps proposed by the learned potential PET-MAD (192 atoms): 2,606 s on 32 vCPUs (AMD EPYC).", "r²SCAN+rVV10 relaxations of the defect with the wall at one place, in our DFT code, with starts or steps proposed by the learned potential PET-MAD, 8 runs (191 atoms): 372 to 1,040 s each on 16 vCPUs (AMD EPYC, Intel Xeon).", "r²SCAN+rVV10 relaxations in our DFT code, where the defect's forms at the wall's places differed, from each other's: 10 s on 16 vCPUs (Intel Xeon).", "a search by the learned potential PET-MAD for forms of the defect with one anion moved far, and r²SCAN+rVV10 relaxations in our DFT code of any low ones, 8 runs (191 atoms): 330 to 1,287 s each on 16 vCPUs (AMD EPYC, Intel Xeon).", "r²SCAN+rVV10 elastic bands of one step of the wall, in our DFT code, with starts or steps proposed by the learned potential PET-MAD, 5 runs (191 atoms): 1,432 to 1,910 s each on 16 vCPUs (AMD EPYC).", "r²SCAN+rVV10 single points in our DFT code, with a search for lower electronic states, 2 runs (191 to 192 atoms): 1,169 to 11,492 s each on 16 vCPUs (AMD EPYC).", "r²SCAN relaxation of the unit cell in our DFT code, with starts or steps proposed by the learned potential PET-MAD, and its Berry phases (12 atoms): 61 s on 8 vCPUs (AMD EPYC).", "r²SCAN single points in our DFT code, with a search for lower electronic states, 2 runs (191 to 192 atoms): 1,146 to 3,753 s each on 16 vCPUs (AMD EPYC, Intel Xeon 6975P-C).", "PBEsol relaxation of the unit cell in our DFT code, with starts or steps proposed by the learned potential PET-MAD, and its Berry phases (12 atoms): 63 s on 8 vCPUs (AMD EPYC).", "PBEsol single points in our DFT code, with a search for lower electronic states, 2 runs (191 to 192 atoms): 296 to 1,124 s each on 16 vCPUs (AMD EPYC, Intel Xeon 6975P-C).", "LDA relaxation of the unit cell in our DFT code, with starts or steps proposed by the learned potential PET-MAD, and its Berry phases (12 atoms): 55 s on 8 vCPUs (AMD EPYC).", "LDA single points in our DFT code, with a search for lower electronic states, 2 runs (191 to 192 atoms): 282 to 1,108 s each on 16 vCPUs (AMD EPYC, Intel Xeon 6975P-C).", "HSE06 relaxation of the unit cell in our DFT code, with starts or steps proposed by the learned potential PET-MAD (12 atoms): 63 s on 8 vCPUs (AMD EPYC).", "HSE06 single points in our DFT code, with a search for lower electronic states, 2 runs (191 to 192 atoms): 195 to 365 s each on one H100."]}